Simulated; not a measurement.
{"property": "formation energy and charge levels of a defect in a 2D semiconductor or insulator", "host": "monolayer MoSe₂ (2H)", "formula": "MoSe2", "defect": "Nb on a site of Mo beside a vacancy on a site of Se", "symbol": "Nb_Mo–v_Se", "series": ["Atoms on a site of Mo, beside a vacancy on a site of Se, in monolayer MoSe₂, with what is put in changing", "Monolayers with Nb on the site of a cation beside a vacancy on the site of an anion, with the host changing"], "method": "Plane-wave PAW DFT in our DFT code, on a free-standing monolayer that repeats only in its plane, with no symmetry and no vibrations. r²SCAN+rVV10 made 65 rough relaxations in a cell of 48 sites at one k-point, from different sites, remade bonds, random moves and net spins, and from the lowest neutral shapes among 120 relaxations in the learned potential PET-MAD and in another. r²SCAN+rVV10 relaxed the lowest few at each charge in the main cell of 108 sites at Γ, and HSE06, which has no dispersion here, relaxed the lowest few of those, and each charge's shape at the next. r²SCAN+rVV10 also tried HSE06's lowest. rev-vdW-DF2 relaxed only r²SCAN+rVV10's lowest, or failing that HSE06's. Each of these three functionals has its own lattice, which is held. Forces were brought under 0.025 eV/Å. The charges from −2 to +2 were tried. The screened hybrid is a single point on HSE06's structure. It is r²SCAN with a share of exact exchange that follows the sheet's calculated screening, from 6% at short range to 100% at long range. Spin–orbit coupling is only in the values that name it, which are single points with any moment along the normal. Each listed charge's lowest state in the main cell was tested by our DFT code's search for lower electronic states. A charged cell is corrected to a lone defect by our own form of the dielectric-slab correction (after Komsa and others, Phys. Rev. X 4, 031044), with r²SCAN+rVV10's static polarisabilities and the far atoms' potentials.", "lab_check_and_known_error": "This kind missed its lab check for levels, sites and ionisation energies, and passed it for the type of doping. The levels were measured by tunnelling in Mo and W dichalcogenides on substrates, while these sheets are free, and are themselves uncertain by 0.1 to 0.35 eV. With spin–orbit shifts added, HSE06's one-electron levels missed 21 measured depths by 0.30 eV on average (14% of the gap, against a mark of 10%), mostly by being shallower, and ordered 87% of clearly different pairs rightly. Its charge transition levels missed 12 by 0.29 eV (15%), the screened hybrid's by 0.27 (14%), and both ordered only 55% rightly. HSE06 had the measured type of doping in 24 of 26 cases, and the site, shape or spin in 10 of 14, some of them measured on thicker crystals, and two hosts' ionisation energies missed by 3% on average. Before doubtful measurements were set aside those were 25 of 29, 10 of 15 and, for three hosts, 6%. No formation energy was checked against a measurement. In r²SCAN+rVV10, and mostly in Mo and W dichalcogenides, a cell about twice as large moved formation energies and levels by 0.02 eV on average (under 1% of the mean energy or gap), though a shallow carrier's can move by 0.2. In that functional VASP repeated 49 formation energies to 0.02 eV on average (0.7% of their mean size), and 99 levels to under 0.01 eV (0.3% of the gap). In 59 cases from across this kind, a search with three times the starts found an HSE06 state that was over 0.1 eV lower (4% of a typical gap) at 10 of 195 charges, by up to 0.85 eV, though at none in a Mo or W dichalcogenide.", "definitions": "A defect counts as named while its guests stay near their sites and no other atom leaves its own by most of a bond. Other defects of the same atoms, such as swaps, weren't searched in full. Charge transition levels are thermodynamic, between the lowest shapes and spins found at each charge, and include the weakly screened energy of charging a sheet in vacuum. Of the band gaps, only the screened hybrid's and G₀W₀'s have that energy too, so a level just beyond another method's edge (a negative depth) can be inside a free sheet's gap. The screened hybrid's depths can be a few tenths of an eV too large, as its gap is mostly wider than G₀W₀'s and lacks spin–orbit coupling. A substrate or a dielectric would narrow the gap, and make donors and acceptors shallower. A carrier spreads over the cell if its mean weight on the outer half of the atoms is over 60% of that on all. A charge that is only such a carrier isn't counted, and a method that doesn't hold a charge has no value for its levels. A defect that is positive at mid-gap acts as a donor, and one that is negative as an acceptor, while a neutral one may still be a deep trap. There two charges are given where a level lies within 0.1 eV, and a neutral defect's spread carrier counts as given up. The screening length is 2π times the in-plane polarisability. One-electron levels are Kohn–Sham eigenvalues above that method's valence band, aligned by the far atoms with no charge correction. They're among the ten bands on either side of the last filled one, less those that spread over the cell. Without spin or spin–orbit coupling each holds two electrons. HSE06's solid reservoirs have r²SCAN+rVV10's cells, which are scaled to its own minimum unless they hold layers, chains or molecules. In a limit that is rich in one of the host's elements, the monolayer sets the other's, and no further compound is considered. A method in which the monolayer is unstable against its elements has no such limits. Heights count from the bent sheet, and nearest atoms are in Å from the defect's middle, with z along the normal. Moments are Hirshfeld's. A small v is a vacancy.", "notes": ["At the charge +2, r²SCAN+rVV10 didn't hold a further hole at the defect.", "At the charge +1, HSE06 didn't hold a further hole at the defect."], "host_values": {"lattice_constants_Å": {"HSE06": [3.281], "r²SCAN+rVV10": [3.304], "rev-vdW-DF2": [3.304]}, "bonds_in_HSE06_Å": {"Mo–Se": [2.51]}, "band_gap_eV": {"HSE06": 1.98, "screened hybrid": 2.44, "r²SCAN+rVV10": 1.57, "rev-vdW-DF2": 1.49, "r²SCAN+rVV10 with spin–orbit coupling": 1.46, "G₀W₀ from r²SCAN, on HSE06's structure": 2.18}, "valence_band_from_the_vacuum_eV": {"HSE06": -5.72, "screened hybrid": -5.99, "r²SCAN+rVV10": -5.58, "rev-vdW-DF2": -5.53, "r²SCAN+rVV10 with spin–orbit coupling": -5.48}, "static_screening_length_in_r²SCAN+rVV10_Å": 49.5, "carriers_trapped_by_the_perfect_sheet": {"about": "In the same cells and methods, the sheet with no defect was searched for a pair of holes or of electrons that traps itself, from joined atoms and broken bonds, and in HSE06 for a single carrier, from a few distortions. A positive depth means that they are lower trapped than in the band, and a negative one that the state is metastable. No barrier to trapping was calculated, and none of this was checked against a measurement.", "states": [{"carriers": "an electron", "structure_in_HSE06": "No bond is made or broken. The largest moment is 0.53 μB, on Mo.", "transition": "(0/-1)", "below_the_conduction_band_eV": {"HSE06": -0.29, "screened hybrid": -0.07}}]}, "formation_energy_eV_per_formula_unit": {"HSE06": -2.31, "r²SCAN+rVV10": -2.05, "rev-vdW-DF2": -1.85}}, "formation_energy_when_neutral_eV": {"from bcc Nb, bcc Mo and solid Se (P3_121)": {"HSE06": 2.18, "r²SCAN+rVV10": 2.25, "rev-vdW-DF2": 2.23}, "on the two limits": "They are lower bounds, since a guest's own compounds with the host's elements may form first, which can raise them by several eV.", "Mo-rich, with Nb from bcc Nb": {"HSE06": 1.03, "r²SCAN+rVV10": 1.22, "rev-vdW-DF2": 1.31}, "Se-rich, with Nb from bcc Nb": {"HSE06": -0.13, "r²SCAN+rVV10": 0.2, "rev-vdW-DF2": 0.38}}, "energy_to_part_it_into_its_two_neutral_defects_eV": {"HSE06": 0.21, "r²SCAN+rVV10": 0.14, "rev-vdW-DF2": 0.07}, "charge_with_the_Fermi_level_at_mid_gap": {"HSE06": "-1", "screened hybrid": "-1", "r²SCAN+rVV10": "-1", "rev-vdW-DF2": "-1"}, "charges_stable_within_the_gap": {"HSE06": [0, -1], "screened hybrid": [0, -1]}, "charge_transition_levels": [{"transition": "(0/-1)", "from_the_vacuum_eV": {"HSE06": -5.08, "screened hybrid": -5.11, "r²SCAN+rVV10": -5.09, "rev-vdW-DF2": -5.13, "r²SCAN+rVV10 with spin–orbit coupling": -5.09}, "above_the_valence_band_eV": {"HSE06": 0.64, "screened hybrid": 0.88, "r²SCAN+rVV10": 0.49, "rev-vdW-DF2": 0.4, "r²SCAN+rVV10 with spin–orbit coupling": 0.39}, "below_the_conduction_band_eV": {"HSE06": 1.33, "screened hybrid": 1.56, "r²SCAN+rVV10": 1.08, "rev-vdW-DF2": 1.09, "r²SCAN+rVV10 with spin–orbit coupling": 1.07}}, {"transition": "(-1/-2)", "from_the_vacuum_eV": {"HSE06": -3.39, "screened hybrid": -3.37, "r²SCAN+rVV10": -3.38, "rev-vdW-DF2": -3.31, "r²SCAN+rVV10 with spin–orbit coupling": -3.38}, "above_the_valence_band_eV": {"HSE06": 2.33, "screened hybrid": 2.62, "r²SCAN+rVV10": 2.2, "rev-vdW-DF2": 2.23, "r²SCAN+rVV10 with spin–orbit coupling": 2.1}, "below_the_conduction_band_eV": {"HSE06": -0.35, "screened hybrid": -0.18, "r²SCAN+rVV10": -0.63, "rev-vdW-DF2": -0.73, "r²SCAN+rVV10 with spin–orbit coupling": -0.64}, "notes_on_the_results": {"caution": ["In HSE06 and the screened hybrid the perfect sheet's own level for trapped electrons is deeper than this one or within 0.2 eV of it, so in this step the defect holds them little better, if at all."]}}], "agreement_of_the_methods": "HSE06, r²SCAN+rVV10 and rev-vdW-DF2 agree on the sign of the formation energy from the elements, and span 0.07 eV, or 3% of the largest. HSE06, screened hybrid, r²SCAN+rVV10 and rev-vdW-DF2 agree on its charge at mid-gap. From the vacuum, the 4 functionals' (0/-1) levels span 0.05 eV, or 3% of HSE06's gap. From the vacuum, the 4 functionals' (-1/-2) levels span 0.08 eV, or 4% of HSE06's gap.", "states": [{"charge": 0, "method": "HSE06", "net_spin_μB": 1, "structure": "One Nb lies 0.05 Å along the normal from a site of Mo, with 5 Se at 2.53 Å and 6 Mo at 3.26 (×2) and 3.29 (×4) Å. A site of Se is empty, and around it Mo–Mo is 3.27 Å, against 3.28 Å in the perfect sheet. The two sites are 2.52 Å apart.", "largest_moments_μB": ["Mo 0.35", "Mo 0.35", "Nb 0.17", "Se 0.05"], "Bader_charges_e": ["Nb +1.42"], "one_electron_levels_in_the_gap_eV": {"HSE06": ["1.28: up, empty, 69% on Mo, 27% on Se", "1.76: up, empty, 42% on Mo, 30% on Se, 27% on Nb", "0.70: down, empty, 58% on Mo, 27% on Se, 15% on Nb", "1.77: down, empty, 70% on Mo, 26% on Se", "1.95: down, empty, 51% on Mo, 30% on Se, 19% on Nb"], "r²SCAN+rVV10 with spin–orbit coupling": ["0.19: empty", "0.83: empty", "1.17: empty", "1.28: empty", "1.42: empty"]}, "nearest_atoms": ["Nb 0.00 -0.95 -0.10", "Se 1.63 -1.86 1.62", "Se -1.63 -1.86 1.62", "Se 1.66 -1.93 -1.74", "Se -1.66 -1.93 -1.74", "Se 0.00 0.98 -1.74", "Mo -1.63 1.91 -0.11", "Mo 1.63 1.91 -0.11", "Se 3.20 0.96 1.59", "Se -3.20 0.96 1.59", "Se -1.61 3.73 1.60", "Se 1.61 3.73 1.60", "Mo -3.26 -0.92 -0.05", "Mo 3.26 -0.92 -0.05", "Mo 1.65 -3.79 -0.02", "Mo -1.65 -3.79 -0.02"]}, {"charge": -1, "method": "HSE06", "net_spin_μB": 0, "structure": "One Nb lies 0.05 Å along the normal and 0.10 Å sideways from a site of Mo, with 5 Se at 2.54 (×3) and 2.56 (×2) Å and 6 Mo at 3.14 (×2), 3.27 (×2) and 3.36 (×2) Å. A site of Se is empty, and around it Mo–Mo is 3.10 Å, against 3.28 Å in the perfect sheet. The two sites are 2.52 Å apart.", "Bader_charges_e": ["Nb +1.40"], "one_electron_levels_in_the_gap_eV": {"HSE06": ["0.02: filled, 65% on Mo, 28% on Se, 8% on Nb", "1.84: empty, 70% on Mo, 25% on Se, 5% on Nb"], "r²SCAN+rVV10 with spin–orbit coupling": ["1.31 (×2): empty"]}, "charge_correction_eV": 0.73, "nearest_atoms": ["Nb 0.00 -0.90 -0.12", "Se 1.62 -1.88 1.60", "Se -1.62 -1.88 1.60", "Se 0.00 0.93 -1.88", "Se 1.65 -1.96 -1.74", "Se -1.65 -1.97 -1.74", "Mo 1.55 1.83 -0.15", "Mo -1.55 1.83 -0.15", "Se 3.15 0.91 1.56", "Se -3.15 0.91 1.56", "Se -1.57 3.65 1.57", "Se 1.57 3.65 1.57", "Mo 3.26 -0.97 -0.07", "Mo -3.26 -0.97 -0.07", "Mo 1.64 -3.83 -0.03", "Mo -1.64 -3.83 -0.03"]}, {"charge": -2, "method": "HSE06", "net_spin_μB": 1, "structure": "One Nb lies 0.13 Å sideways from a site of Mo, with 5 Se at 2.55 (×3) and 2.56 (×2) Å and 6 Mo at 3.13 (×2), 3.28 (×2) and 3.39 (×2) Å. A site of Se is empty, and around it Mo–Mo is 3.28 Å, against 3.28 Å in the perfect sheet. The two sites are 2.51 Å apart.", "largest_moments_μB": ["Mo 0.63", "Mo 0.63", "Mo -0.17", "Nb -0.10", "Mo -0.06", "Mo -0.06"], "Bader_charges_e": ["Nb +1.38"], "one_electron_levels_in_the_gap_eV": {"HSE06": ["0.12: up, filled, 62% on Mo, 30% on Se, 8% on Nb", "0.16: up, filled, 69% on Mo, 27% on Se", "0.88: up, filled, 69% on Mo, 27% on Se", "0.03: down, filled, 53% on Mo, 32% on Se, 15% on Nb", "0.16: down, filled, 68% on Mo, 24% on Se, 8% on Nb", "0.19: down, filled, 72% on Mo, 26% on Se", "0.50: down, filled, 55% on Mo, 25% on Se, 20% on Nb"], "r²SCAN+rVV10 with spin–orbit coupling": ["0.02 (×3): filled", "0.14 (×2): filled", "0.16: filled", "0.40: filled", "0.98: filled"]}, "charge_correction_eV": 2.91, "nearest_atoms": ["Nb 0.00 -0.88 -0.11", "Se 1.62 -1.88 1.60", "Se -1.62 -1.88 1.60", "Se 0.00 0.94 -1.87", "Se 1.64 -1.97 -1.73", "Se -1.64 -1.98 -1.73", "Mo -1.64 1.79 -0.19", "Mo 1.64 1.79 -0.19", "Se -1.59 3.62 1.54", "Se 1.59 3.62 1.54", "Se 3.18 0.88 1.57", "Se -3.18 0.88 1.57", "Mo 1.64 -3.84 -0.02", "Mo -1.64 -3.85 -0.02", "Mo 3.28 -1.00 -0.07", "Mo -3.28 -1.00 -0.07"]}], "run_times": ["r²SCAN+rVV10 single point in our DFT code (48 atoms): 16 s on 4 vCPUs (AMD EPYC).", "r²SCAN+rVV10 rough relaxations of the search, up to eight in turn, in our DFT code, 17 runs (47 atoms): 54 to 3,557 s each on 4 vCPUs (AMD EPYC, Intel Xeon).", "relaxations with a learned potential, and not DFT (47 atoms): 5 s on one shared H100.", "relaxations with the learned potential PET-MAD, and not DFT (47 atoms): 141 s on 16 vCPUs (AMD EPYC).", "r²SCAN+rVV10 single point in our DFT code, 5 runs (107 to 108 atoms): 37 to 109 s each on 16 vCPUs (AMD EPYC).", "r²SCAN+rVV10 relaxation in our DFT code, 10 runs (107 atoms): 65 to 555 s each on 16 vCPUs (AMD EPYC, Intel Xeon).", "HSE06 single point in our DFT code (108 atoms): 18 s on one H200.", "HSE06 relaxation in our DFT code, 2 runs (107 atoms): 15 to 32 s each on one H200.", "HSE06 relaxation in our DFT code, 2 runs (107 atoms): 19 to 20 s each on one H100.", "HSE06 search for a lower electronic state in our DFT code, 2 runs (107 atoms): 45 to 52 s each on one H200.", "r²SCAN+rVV10 search for a lower electronic state in our DFT code, 3 runs (107 atoms): 312 to 353 s each on 16 vCPUs (AMD EPYC).", "screened hybrid single point in our DFT code (108 atoms): 23 s on one H200.", "screened hybrid single point with a search for a lower electronic state in our DFT code, 2 runs (107 atoms): 40 to 101 s each on one H200.", "rev-vdW-DF2 single point in our DFT code (108 atoms): 30 s on 16 vCPUs (AMD EPYC).", "rev-vdW-DF2 relaxation with a search for a lower electronic state in our DFT code, 3 runs (107 atoms): 52 to 202 s each on 16 vCPUs (AMD EPYC, Intel Xeon).", "r²SCAN+rVV10 spin–orbit single point in our DFT code (108 atoms): 14 s on one H200.", "r²SCAN+rVV10 spin–orbit single point with a search for a lower electronic state in our DFT code, 2 runs (107 atoms): 24 to 41 s each on one H200.", "HSE06 search for a lower electronic state in our DFT code (107 atoms): 44 s on one H100.", "screened hybrid single point with a search for a lower electronic state in our DFT code (107 atoms): 4,408 s on 32 vCPUs (Intel Xeon).", "r²SCAN+rVV10 spin–orbit single point with a search for a lower electronic state in our DFT code (107 atoms): 616 s on 32 vCPUs (AMD EPYC)."]}